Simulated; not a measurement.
{"formula": "TlCu2MoCl8", "space_group": "P-1", "property": "orbital make-up of the electronic states", "method": {"name": "r²SCAN+U+rVV10 (U = 2.7 eV on Mo), with Löwdin's projections of the states", "program": "our DFT code", "known_error": "In our tests on eleven compounds of Cr to Ni, VASP's U, which acts on other orbitals than our DFT code's, gave the d states 1 to 9 points more of the valence edge, in one made the lowest empty state another band's, and moved the d states' centre up by up to 0.4 eV and the anion's p down by up to 0.6 in the five where those were compared, while another choice of orbitals often changes a share by 10 to 60% of itself."}, "notes": ["Our DFT code projects the states on free atoms' orbitals, made orthogonal by Löwdin's method, and our own script averages over energy, so counts and shares are approximate.", "A shell's centre is the mean energy of the middle 80% of its filled states, over all its element's atoms, and its marks are the means around their 10% and 90% points. Its count includes its share of the bonds, so a formally empty shell has one too.", "Energies are from the valence-band top, and states are counted down to −12 eV, or −17 for Tl 6s, Tl 6p, Mo 4d and Cl 3p. A shell may have gaps between its marks, so its centre is a mean and needn't be a level. Weight in a distant band can pull a mark far out, and the centre too.", "The U lowers the filled states of the shell that it acts on and raises the empty ones, so these figures depend on its size.", "The shares of the highest filled and the lowest empty state are means over any states that are degenerate with them. Those within 0.3 eV can differ, since a flatter band nearby can outweigh that state.", "The rest of the states lies in shells that aren't named, such as most elements' outer s, or in no orbital, as between the atoms. Most metals' empty p shells aren't projected on, so their neighbours' counts and shares take in part of that weight.", "These states are calculated without spin–orbit coupling, which would split Tl 6p.", "The remaining notes are on the crystal's structure and ground state.", "r²SCAN binds monovalent Cu in halides too weakly against divalent Cu and the metal, by 0.3 to 0.5 eV for each Cu atom in our tests against measurement. So it makes the real CuCl, CuBr and CuI unstable, and halides with less Cu too stable.", "r²SCAN+U+rVV10 can choose the wrong magnetic order, or give one to a crystal that really has none."], "caution": "The crystal's structure or ground state is in some doubt; see the notes after the results.", "structure": {"cell": {"a": 5.988, "b": 6.436, "c": 8.193, "alpha": 73.38, "beta": 79.71, "gamma": 84.42}, "sites": [["Tl", "1a", 0, 0, 0], ["Cu", "2i", 0.4636, 0.5316, 0.8166], ["Mo", "1g", 0, 0.5, 0.5], ["Cl", "2i", 0.08, 0.52, 0.7794], ["Cl", "2i", 0.1613, 0.8373, 0.3664], ["Cl", "2i", 0.3608, 0.3097, 0.4528], ["Cl", "2i", 0.5142, 0.7672, 0.9658]], "relaxed_in": "r²SCAN+U+rVV10 (U = 2.7 eV on Mo)", "starting_structure": "a calculated one from the Alexandria database"}, "values": {"filled_shells": {"Tl 6s": {"electrons_per_atom": 2.0, "centre_eV": -3.77, "lower_mark_eV": -5.5, "upper_mark_eV": -1.3}, "Tl 6p": {"electrons_per_atom": 0.7, "centre_eV": null, "lower_mark_eV": null, "upper_mark_eV": -1.3}, "Cu 3d": {"electrons_per_atom": 9.6, "centre_eV": -1.6, "lower_mark_eV": -3.8, "upper_mark_eV": -0.6}, "Mo 4d": {"electrons_per_atom": 4.4, "centre_eV": null, "lower_mark_eV": null, "upper_mark_eV": -1.2}, "Cl 3p": {"electrons_per_atom": 5.4, "centre_eV": -3.22, "lower_mark_eV": -5.0, "upper_mark_eV": -1.2}}, "shares_within_0.3_eV_of_the_valence_band_top_percent": {"Cu 3d": 62, "Cl 3p": 32, "Mo 4d": 3, "Tl 6s": 1, "the rest": 2}, "shares_within_0.3_eV_of_the_conduction_band_bottom_percent": {"Cl 3p": 35, "Cu 3d": 32, "Mo 4d": 30, "the rest": 3}, "shares_of_the_highest_filled_state_percent": {"Cu 3d": 56, "Cl 3p": 33, "Mo 4d": 7, "the rest": 3}, "shares_of_the_lowest_empty_state_percent": {"Mo 4d": 57, "Cl 3p": 32, "Cu 3d": 8, "Tl 6p": 1, "the rest": 3}}, "ground_state": {"method": "r²SCAN+U+rVV10", "program": "our DFT code", "energy_above_hull_meV_per_atom": 86, "magnetic_order": "antiferromagnetic"}, "notes_on_the_results": {"notes": ["Part of Tl 6p lies far down, among the s bands, which pull its lower mark down to −15.6 eV, and can pull its centre too, which comes out at −5.93 eV, so neither is given as a value.", "Part of Mo 4d lies far down, among the s bands, which pull its lower mark down to −8.5 eV, and can pull its centre too, which comes out at −3.99 eV, so neither is given as a value.", "The remaining notes are on the crystal's structure and ground state.", "The electrons with a U may settle in several states, and this is the lowest that a search found in this cell.", "The gap in r²SCAN+U+rVV10 may be too narrow, but a U on Mo or W can also open a gap in a crystal that is really a metal."]}, "run_times": {"this_property": ["Our DFT code, r²SCAN+U+rVV10 single point with density of states (24 atoms, 60 k-points, 350-point k-mesh for the density of states, spin-polarised): 5.5 min on 16 vCPUs (Intel Xeon)."]}}